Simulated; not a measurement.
{"formula": "Y2Ru3Ga4", "space_group": "Fmmm", "property": "electric field gradients and quadrupole couplings", "method": {"name": "r²SCAN", "program": "dft", "known_error": "In our tests on 74 crystals, none a known magnet or with a U, 83 quadrupole couplings lay typically 10% from the measured ones, but small ones can be far off, and in four salts with nearly degenerate d orbitals Fe's Mössbauer splittings were mostly 1.6 to 3 times too large."}, "notes": ["The gradients are for atoms at rest. Vzz is the tensor's principal value of largest size. A coupling is the size of eQVzz/h, for the isotope's tabulated quadrupole moment Q (Stone, IAEA, INDC(NDS)-0833, 2021). A site's number counts its element's sites in the structure's order.", "The gradients are those of the magnetic state, whose order, uneven filling of the orbitals or slight distortion can give a site a gradient or an asymmetry that the structure's symmetry forbids. Where it makes a site's atoms differ, the largest is given. An NQR line leaves out the hyperfine field of that order, which would split it.", "The remaining notes are on the crystal's structure and ground state.", "r²SCAN can give a metal moments that are too large, or that the real one lacks, and can choose the wrong order."], "caution": "Some of these results are doubtful; see the notes after them.", "values": {"sites": {"Y": {"Vzz_1e21_V_per_m2": -3.53, "asymmetry": 0.22}, "Ru1": {"Vzz_1e21_V_per_m2": -8.58, "asymmetry": 0.81, "isotope": "101Ru", "quadrupole_coupling_size_MHz": 95.5, "highest_NQR_line_MHz": 26.1}, "Ru2": {"Vzz_1e21_V_per_m2": -5.88, "asymmetry": 0.06, "isotope": "101Ru", "quadrupole_coupling_size_MHz": 65.4, "highest_NQR_line_MHz": 19.6}, "Ga": {"Vzz_1e21_V_per_m2": -7.73, "asymmetry": 0.39, "Vzz_axis": "at 33° to its shortest bond (to Ru)", "isotope": "69Ga", "quadrupole_coupling_size_MHz": 32.0, "highest_NQR_line_MHz": 16.4}}}, "structure": {"cell": {"a": 5.351, "b": 9.403, "c": 12.848}, "sites": [["Y", "8i", 0, 0, 0.3729], ["Ru", "4a", 0, 0, 0], ["Ru", "8e", 0.25, 0.25, 0], ["Ga", "16m", 0, 0.1728, 0.1633]], "relaxed_in": "r²SCAN", "starting_structure": "a calculated one from the Alexandria database"}, "ground_state": {"method": "r²SCAN", "program": "dft", "energy_above_hull_meV_per_atom": 114, "magnetic_order": "antiferromagnetic", "kind_of_order_is_decided_in_this_method": false}, "notes_on_the_results": {"notes": ["By Löwdin's projections, Ga's p orbital along the axis of Vzz holds 0.82 electrons, and the two across it 0.69 each on average. These counts move charge from anions to cations, so they compare only between sites with like neighbours, and to about 0.03 electron. In our tests an imbalance of under 0.2 electron followed the gradient poorly.", "At Y, Ru1 and Ru2, a coarser mesh of k-points may change the gradient by up to a quarter, or by 0.04 × 10²¹ V/m² where it is small.", "Where the asymmetry is near 1, Vzz's sign and axis say little.", "The remaining notes are on the crystal's structure and ground state.", "The magnetic order is undecided, since the lowest states are too close to rank with confidence.", "The ground state leaves out spin–orbit coupling, which is strong on Ru, and can change or remove the moments, and with them the order and any gap."]}, "run_times": {"this_property": ["r²SCAN single point with electric field gradients, 2 runs (18 atoms, spin-polarised): 41 s (288 k-points) and 1.7 min (576 k-points) on 16 vCPUs (Intel Xeon).", "r²SCAN single point (18 atoms, 320 k-points, spin-polarised): 69 s on 16 vCPUs (Intel Xeon).", "Together these used 57 vCPU-minutes."]}}